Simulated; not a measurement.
{"formula": "HfC", "space_group": "Fm-3m", "property": "the elastic constants, and the bulk, shear and Young's moduli", "method": {"name": "small strains, starting from the crystal as relaxed in rVV10", "program": "VASP 6.6.1", "run_in": "rVV10", "as_run": ["VASP strained the relaxed crystal, in rVV10."], "in_general": "The cell is strained slightly along each independent direction, its atoms are relaxed, and the elastic constants are read from the stresses, in the ground state's own method and magnetic order. The moduli are Hill's means for a dense polycrystal at 0 K. They say how a perfect crystal gives at first, and nothing of when it yields or breaks. Our DFT code, VASP or ABINIT gives the forces and stresses, and our own scripts fit the constants to them. Outside our DFT code they also relax the atoms, and they correct VASP's stress for its cutoff."}, "notes": ["VASP strained the relaxed crystal, in rVV10."], "structure": {"cell": {"a": 4.682}, "sites": [["Hf", "4a", 0, 0, 0], ["C", "4b", 0.5, 0.5, 0.5]], "relaxed_in": "rVV10", "starting_structure": "a calculated one from the Materials Project"}, "values": {"bulk_modulus_in_GPa": 235, "shear_modulus_in_GPa": 177, "Young's_modulus_in_GPa": 424}, "notes_on_the_results": {"notes": ["Elastic constants in GPa (atoms relaxed under strains of about 2%): C₁₁ = 495, C₁₂ = 104, C₄₄ = 166.", "A polycrystal, by Hill's mean: bulk modulus 235 GPa, shear modulus 177 GPa, Young's modulus 424 GPa, Poisson's ratio 0.20."]}, "run_times": {"this_calculation": ["The learned potential PET-OMat, finite-difference Hessian to precondition DFT's relaxation, 2 runs (2 atoms): 1 s each on 4 vCPUs (AMD EPYC).", "VASP, rVV10 relaxation in a fixed cell for the elastic constants, 2 runs (2 atoms, 25×25×25 k-mesh, 1 step): 82 s to 3.7 min each on 16 vCPUs (AMD EPYC).", "Together these used 81 vCPU-minutes."]}}